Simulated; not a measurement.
{"formula": "AlPoAt", "space_group": "P2_1/c", "property": "Bader charges", "method": {"name": "r²SCAN+rVV10, with Bader's analysis of the density", "program": "our DFT code", "known_error": "In our tests on over 100 crystals, our DFT code's and VASP's mean charges of an element differed by 0.01 e in the median, and by about 0.3 e at most, in perchlorates, where our DFT code's match a calculation with all the electrons."}, "notes": ["A Bader charge is not an oxidation state: in a salt it's usually smaller, and in an alloy it also counts how the atoms share the space.", "Our own script averages the atoms' charges, and gives any maximum of the density on a bond between two like atoms of a non-metal or metalloid to those atoms.", "The values leave out spin–orbit coupling.", "The remaining notes are on the crystal's structure and ground state.", "Nearly all the compounds of At and Po from which the hull is built are copies of like elements' compounds, so a missing competing phase is likelier than usual.", "Spin–orbit coupling, left out unless a result names it, is strong in At. In our r²SCAN tests it raised four astatides' formation energies by 0.2 eV per At atom, lowered KAtF₄'s by as much, and narrowed the astatides' gaps by up to 0.9 eV.", "The ground state's two gaps alone don't show whether spin–orbit coupling has inverted the bands.", "Without spin–orbit coupling, the gap in r²SCAN+rVV10 of a compound of Pb, Bi or Po can be far wider than the real one, as it is in PbTe and Bi₂Te₃.", "With spin–orbit coupling a gap in r²SCAN+rVV10 is usually too narrow, unless the bands are inverted, so it needn't be nearer the real one than the gap without."], "structure": {"cell": {"a": 8.426, "b": 7.515, "c": 8.195, "beta": 116.89}, "sites": [["Al", "4e", 0.0537, 0.1932, 0.4121], ["Po", "4e", 0.1643, 0.654, 0.9191], ["At", "4e", 0.3519, 0.1356, 0.1104]], "relaxed_in": "r²SCAN+rVV10", "starting_structure": "a guess, made by putting other elements into another crystal's structure, with its cell estimated from like compounds, by learned potentials and a fit to DFT's volumes"}, "values": {"mean_charges_e": {"Al": 1.82, "Po": -1.15, "At": -0.68}, "mean_basin_volumes_Å3": {"Al": 10.2, "Po": 50.3, "At": 55.2}}, "ground_state": {"method": "r²SCAN+rVV10", "program": "our DFT code", "energy_above_hull_meV_per_atom": 0, "magnetic_order": "none"}, "run_times": {"this_property": ["Our DFT code, r²SCAN+rVV10 single point with Bader charges (12 atoms, 90 k-points): 18 s on 16 vCPUs (Intel Xeon)."]}}